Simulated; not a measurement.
{"formula": "HgCdTe2", "space_group": "Cm", "property": "quasiparticle band gap", "method": {"name": "G₀W₀ from r²SCAN, without phonons or spin–orbit coupling, but for the values that name the coupling", "program": "dft", "known_error": "In our tests on 16 semiconductors with heavy atoms, none an oxide, G₀W₀ from r²SCAN missed the measured band gap by 0.2 eV on average without spin–orbit coupling, and by 0.13 with it."}, "notes": ["For the gap with spin–orbit coupling, each band edge is moved as the coupling moves it in r²SCAN.", "The DFT code gives the quasiparticle levels, and our own scripts extrapolate them in plane waves and k-points and interpolate them onto a denser mesh of k-points.", "The remaining notes are on the crystal's structure and ground state.", "The ground state's two gaps alone don't show whether spin–orbit coupling has inverted the bands."], "values": {"band_gap_eV": 0.68, "gap_type": "direct", "valence_top_at": "Γ", "conduction_bottom_at": "Γ", "least_direct_gap_eV": 0.68, "numerical_error_eV": 0.06, "quasiparticle_weight_at_valence_top": 0.72, "quasiparticle_weight_at_conduction_bottom": 0.75, "gap_between_the_same_states_in_r²SCAN_eV": 0.35, "gap_between_the_same_states_with_bare_exchange_eV": 5.4, "band_gap_with_spin_orbit_eV": 0.43, "least_direct_gap_with_spin_orbit_eV": 0.43}, "structure": {"cell": {"a": 15.299, "b": 4.614, "c": 7.979, "beta": 100.05}, "sites": [["Hg", "2a", 0, 0, 0], ["Hg", "2a", 0.25, 0, 0.7497], ["Cd", "2a", 0.5001, 0, 0.4996], ["Cd", "2a", 0.7501, 0, 0.2491], ["Te", "2a", 0.1878, 0, 0.0629], ["Te", "2a", 0.4376, 0, 0.812], ["Te", "2a", 0.6872, 0, 0.5613], ["Te", "2a", 0.9374, 0, 0.3134]], "relaxed_in": "r²SCAN+rVV10", "starting_structure": "a calculated one from the Alexandria database"}, "ground_state": {"method": "r²SCAN+rVV10", "program": "dft", "energy_above_hull_meV_per_atom": 5, "band_gap_eV": 0.32, "band_gap_with_spin_orbit_eV": 0.07, "magnetic_order": "none"}, "notes_on_the_results": {"notes": ["G₀W₀ starts from r²SCAN without rVV10, whose gap on this structure is 0.35 eV.", "On 30 k-points, with the screening and the empty bands cut off at 100 eV, G₀W₀'s gap is an unconverged 0.60 eV. Extrapolating the mesh, from 12 and 30 points, changes that by +0.04 eV. Extrapolating the basis, by runs with harder PAW files and cutoffs of up to 260 eV on a coarser mesh, and by a remainder that is fitted to higher cutoffs in small cells, changes it by +0.04 eV. The numerical error is about ±0.06 eV, mostly from the basis.", "With the coupling, r²SCAN's least direct gap is 0.10 eV. Its bands are taken not to be inverted, since the states on the gap's two sides don't exchange their weights on the elements."]}, "run_times": {"this_property": ["G₀W₀@r²SCAN quasiparticle energies with their ground state, 4 runs (8 atoms): from 16 s (4 k-points, 702 bands, 100 eV screening cutoff) to 66 s (12 k-points, 702 bands, 100 eV screening cutoff) on 4 vCPUs (AMD EPYC), summing to 2.8 min.", "G₀W₀@r²SCAN quasiparticle energies with their ground state, 2 runs (8 atoms): 58 s (4 k-points, 2,712 bands, 260 eV screening cutoff) and 64 s (30 k-points, 702 bands, 100 eV screening cutoff) on 16 vCPUs (AMD EPYC).", "r²SCAN+rVV10 single point with band energies (8 atoms, 80 k-points, bands at 14 k-points): 18 s on 4 vCPUs (AMD EPYC).", "r²SCAN single point, 2 runs (8 atoms): 9 s (36 k-points) and 19 s (128 k-points) on 4 vCPUs (AMD EPYC).", "r²SCAN single point with band energies (8 atoms, 80 k-points, bands at 141 k-points): 17 s on 16 vCPUs (AMD EPYC).", "r²SCAN single point with band energies, 3 runs (8 atoms): from 10 s (80 k-points, bands at 5 k-points) to 15 s (60 k-points, bands at 8 k-points) on 4 vCPUs (AMD EPYC), summing to 35 s.", "r²SCAN+SOC single point with band energies, 2 runs (8 atoms, 60 k-points): 23 s (bands at 8 k-points) and 25 s (with a search for the band edges over many further k-points) on 16 vCPUs (AMD EPYC).", "Together these used 66 vCPU-minutes."]}}